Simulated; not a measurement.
{"formula": "BaCrPdAs2", "space_group": "I-4m2", "property": "electric field gradients and quadrupole couplings", "method": {"name": "r²SCAN", "program": "dft", "known_error": "In our tests on 74 crystals, none a known magnet or with a U, 83 quadrupole couplings lay typically 10% from the measured ones, but small ones can be far off, and in four salts with nearly degenerate d orbitals Fe's Mössbauer splittings were mostly 1.6 to 3 times too large."}, "notes": ["The gradients are for atoms at rest. Vzz is the tensor's principal value of largest size. A coupling is the size of eQVzz/h, for the isotope's tabulated quadrupole moment Q (Stone, IAEA, INDC(NDS)-0833, 2021).", "The gradients are those of the magnetic state, whose order, uneven filling of the orbitals or slight distortion can give a site a gradient or an asymmetry that the structure's symmetry forbids. Where it makes a site's atoms differ, the largest is given. An NQR line leaves out the hyperfine field of that order, which would split it.", "The remaining notes are on the crystal's structure and ground state.", "r²SCAN can give a metal moments that are too large, or that the real one lacks, and can choose the wrong order."], "caution": "Some of these results are doubtful; see the notes after them.", "structure": {"cell": {"a": 4.174, "c": 12.932}, "sites": [["Ba", "2a", 0, 0, 0], ["Cr", "2c", 0, 0.5, 0.25], ["Pd", "2d", 0, 0.5, 0.75], ["As", "4e", 0, 0, 0.3582]], "relaxed_in": "r²SCAN", "starting_structure": "a calculated one, made by putting other elements into a structure from the Materials Project or the Crystallography Open Database and relaxing it with the learned potential PET-OMat"}, "values": {"sites": {"Ba": {"Vzz_1e21_V_per_m2": -4.57, "asymmetry": 0.0, "isotope": "137Ba", "quadrupole_coupling_size_MHz": 26.1, "highest_NQR_line_MHz": 13.0}, "Cr": {"Vzz_1e21_V_per_m2": 0.81, "asymmetry": 0.0, "isotope": "53Cr", "quadrupole_coupling_size_MHz": 2.93, "highest_NQR_line_MHz": 1.46}, "Pd": {"Vzz_1e21_V_per_m2": null}, "As": {"Vzz_1e21_V_per_m2": -6.44, "asymmetry": 0.68, "Vzz_axis": "at right angles to c", "isotope": "75As", "quadrupole_coupling_size_MHz": 48.4, "highest_NQR_line_MHz": 26.0}}}, "ground_state": {"method": "r²SCAN", "program": "dft", "energy_above_hull_meV_per_atom": 0, "magnetic_order": "antiferromagnetic"}, "notes_on_the_results": {"notes": ["In 10²¹ V/m², Vzz comes out as +4.0 (asymmetry 0.00) at Pd. That isn't given as a value, since it's what is left of large parts that cancel, on which our codes have disagreed.", "By Löwdin's projections, As's p orbital along the axis of Vzz holds 1.32 electrons, and the two across it 1.25 each on average. These counts move charge from anions to cations, so they compare only between sites with like neighbours, and to about 0.03 electron. In our tests an imbalance of under 0.2 electron followed the gradient poorly.", "At Ba and Cr, a coarser mesh of k-points may change the gradient by up to a quarter, or by 0.04 × 10²¹ V/m² where it is small.", "The remaining notes are on the crystal's structure and ground state.", "Against the structure on which the magnetic orders were first compared, the lowest one's relaxation strains the crystal by up to 2.7%."]}, "run_times": {"this_property": ["r²SCAN single point with electric field gradients, 2 runs (10 atoms, spin-polarised): 88 s (864 k-points) and 2.5 min (1,800 k-points) on 16 vCPUs (AMD EPYC).", "r²SCAN single point (10 atoms, 392 k-points, spin-polarised): 59 s on 16 vCPUs (AMD EPYC).", "Together these used 80 vCPU-minutes."]}}